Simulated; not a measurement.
{"formula": "MgV4O10", "space_group": "Pmm2", "property": "a calculation that gave no result", "of": {"calculation": "a switching path"}, "method": {"name": "a switching path, for the crystal as relaxed in r²SCAN+U (U = 1 eV on V)", "program": "The DFT code for the ground state"}, "notes": ["The remaining notes are on the crystal's structure and ground state.", "r²SCAN+U can choose the wrong magnetic order, or give one to a crystal that really has none.", "A U can give moments to a compound with one d electron that really has none, as it does the metal SrVO₃, and VO₂, whose ions really pair."], "caution": "Some of these results are doubtful; see the notes after them.", "structure": {"cell": {"a": 3.497, "b": 11.318, "c": 4.671}, "sites": [["Mg", "1a", 0, 0, 0], ["V", "2g", 0, 0.3481, 0.1614], ["V", "2h", 0.5, 0.1529, 0.4155], ["O", "1b", 0, 0.5, 0.2568], ["O", "1c", 0.5, 0, 0.2438], ["O", "2g", 0, 0.1726, 0.2543], ["O", "2g", 0, 0.3461, 0.8241], ["O", "2h", 0.5, 0.1201, 0.7577], ["O", "2h", 0.5, 0.3211, 0.2888]], "relaxed_in": "r²SCAN+U (U = 1 eV on V)", "starting_structure": "a calculated one from the Alexandria database"}, "ground_state": {"method": "r²SCAN+U", "program": "dft", "energy_above_hull_meV_per_atom": 87, "magnetic_order": "antiferromagnetic"}, "notes_on_the_results": {"notes": ["Those differ slightly, which adds to the error of any difference between the runs, and can by itself fail a check.", "The polarisation would be the change from a reference, a non-polar structure halfway to the reversed crystal, and each one that DFT was given couldn't be relaxed, or changed too far as it relaxed.", "The remaining notes are on the crystal's structure and ground state.", "Another structure of this formula, one from the Materials Project in space group P-1, lies 67 meV per atom below the crystal."]}, "run_times": {"this_calculation": ["r²SCAN+U relaxation, with its SCF unconverged (30 atoms, 48 k-points, spin-polarised, 3 steps): 4.7 min on 16 vCPUs (AMD EPYC).", "r²SCAN+U relaxation, 2 runs (30 atoms, spin-polarised): 5.4 min (120 k-points, 10 steps) and 49 min (48 k-points, 34 steps) on 16 vCPUs (AMD EPYC).", "r²SCAN+U single point (30 atoms, 96 k-points, spin-polarised): 29 s on 16 vCPUs (AMD EPYC).", "r²SCAN+U relaxation (30 atoms, 48 k-points, spin-polarised, 24 steps): 5.4 min on 16 vCPUs (AMD EPYC).", "r²SCAN+U single point (30 atoms, 256 k-points, spin-polarised): 2.0 min on 16 vCPUs (AMD EPYC).", "Together these used 18 vCPU-hours."]}}